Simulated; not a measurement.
{"series": "the reactions of one O vacancy (at O74, a vacancy of O) in a stack of amorphous Al₂O₃ on amorphous InGaZnO₄, by the reagent", "what_changes": "the reagent", "about": "These values are gathered from the members' own records, and the series may have further members that aren't given here. A pair of members is compared in the methods that have both. The methods disagree on it if two put it in opposite orders, each by more than any stated margin, and it's otherwise too close to tell if one is within that margin. Signs are counted likewise. A percentage is null where the mean size is within the margin. Agreement between methods doesn't show that they're right.", "quantities": [{"quantity": "the barrier from the start, in eV", "methods_and_checks": [{"for": ["H that leaves", "a proton that strips its H"], "about": "Plane-wave PAW DFT, with waves that fade out about a cutoff of 510 eV and end at 561, the one k-point (¼, ¼, ¼) and 0.01 eV of Gaussian smearing. A learned potential proposed each route, and r²SCAN and HSE06 each relaxed its ends and its elastic band, unless a member's note says otherwise. The other hybrids are single points on HSE06's path, and the other functionals on r²SCAN's. Each member has its own lowest route, so the partner atoms can differ, as well as what the series changes. A route has a start and an end. Each is this route's own local minimum, with the reactants or the products side by side, and their lowest form can lie well under it. Against 10 measured activation energies of H₂'s reaction with dangling bonds and of the H's loss, with zero-point terms, HSE06 was 0.35 eV off on average (16% of their size). That missed our marks, but beat predicting no change between like cases. The others' mean misses were: HISS 0.36 eV (17%), r²SCAN 0.39 eV (18%). At the Si and Ge of a channel, its barriers counted from H₂ in the gas were on average 0.33 eV too low (21%), and its energies to free an H atom 0.48 eV too high (18%). Some of the measured barriers count from H₂ dissolved in the oxide, which could move that first error by 0.1 eV (6%) either way. Those are all in Si, SiGe, SiC or SiO₂, and no other material's, passivant's or step's energy was checked."}, {"for": ["H₂"], "about": "Plane-wave PAW DFT, with waves that fade out about a cutoff of 510 eV and end at 561, the one k-point (¼, ¼, ¼) and 0.01 eV of Gaussian smearing. A learned potential proposed each route, and r²SCAN and HSE06 each relaxed its ends and its elastic band, unless a member's note says otherwise. The other hybrids are single points on HSE06's path, and the other functionals on r²SCAN's. Each member has its own lowest route, so the partner atoms can differ, as well as what the series changes. A route has a start and an end. Each is this route's own local minimum, with the reactants or the products side by side, and their lowest form can lie well under it. A site alone was relaxed once from the clean stack's structure, with no search for lower forms. Against 10 measured activation energies of H₂'s reaction with dangling bonds and of the H's loss, with zero-point terms, HSE06 was 0.35 eV off on average (16% of their size). That missed our marks, but beat predicting no change between like cases. The others' mean misses were: HISS 0.36 eV (17%), r²SCAN 0.39 eV (18%). At the Si and Ge of a channel, its barriers counted from H₂ in the gas were on average 0.33 eV too low (21%), and its energies to free an H atom 0.48 eV too high (18%). Some of the measured barriers count from H₂ dissolved in the oxide, which could move that first error by 0.1 eV (6%) either way. Those are all in Si, SiGe, SiC or SiO₂, and no other material's, passivant's or step's energy was checked."}], "members": [{"member": "H that leaves", "note": "The step is H in the O vacancy → the vacancy + H on a nearby anion, in a cell of charge +1. In r²SCAN another route's start, with the reactants placed otherwise, lies 0.34 eV under this one's, so the barrier from there is that much higher. In r²SCAN another route's end, with the products placed otherwise, lies 0.21 eV under this one's, so the barrier from there is that much higher.", "HSE06": 1.33, "HISS": 1.53, "r²SCAN": 1.2}, {"member": "H₂", "note": "The step is the O vacancy + H₂ → 2 H on its cations. In r²SCAN the start's H₂ is stretched, so it is bound to the site and not free. In r²SCAN an atom over 5 Å away moves by over 0.4 Å between the ends, so the energies may include a change in the stack itself. In r²SCAN the start lies under 0.03 eV below the top, and so is hardly a minimum. In r²SCAN another route's start, with the reactants placed otherwise, lies 0.35 eV under this one's, so the barrier from there is that much higher. The two paths differ in whether Al150–O236 changes, so some of the functionals' spread may come from that.", "HSE06": 0.04, "HISS": 0.08, "r²SCAN": 0.0, "r²SCAN+rVV10": 0.01, "RPBE": 0.01}, {"member": "a proton that strips its H", "note": "The step is H in the O vacancy + H on a nearby anion → the vacancy + H₂, in a cell of charge +2. In r²SCAN another route's start, with the reactants placed otherwise, lies 0.51 eV under this one's, so the barrier from there is that much higher. The two paths differ in whether Ga6–O258 changes, so some of the functionals' spread may come from that.", "HSE06": 1.09, "HISS": 1.26, "r²SCAN": 0.91}], "agreement": {"margin": 0.05, "all methods": {"on_each_member's_sign": {"agree": 2, "disagree": 0, "too_close_to_tell": 1}, "on_each_pair's_order": {"agree": 3, "disagree": 0}}, "HISS against HSE06": {"on_each_member's_sign": {"agree": 2, "disagree": 0, "too_close_to_tell": 1}, "on_each_pair's_order": {"agree": 3, "disagree": 0}, "mean_difference": 0.137, "mean_absolute_difference_as_percent_of_the_mean_size": 16.7, "mean_absolute_difference_in_changes_between_members_as_percent_of_their_mean_size": 12.4}, "r²SCAN against HSE06": {"on_each_member's_sign": {"agree": 2, "disagree": 0, "too_close_to_tell": 1}, "on_each_pair's_order": {"agree": 3, "disagree": 0}, "mean_difference": -0.117, "mean_absolute_difference_as_percent_of_the_mean_size": 14.2, "mean_absolute_difference_in_changes_between_members_as_percent_of_their_mean_size": 10.9}}}, {"quantity": "the reverse barrier, in eV", "methods_and_checks": [{"for": ["H that leaves", "a proton that strips its H"], "about": "Plane-wave PAW DFT, with waves that fade out about a cutoff of 510 eV and end at 561, the one k-point (¼, ¼, ¼) and 0.01 eV of Gaussian smearing. A learned potential proposed each route, and r²SCAN and HSE06 each relaxed its ends and its elastic band, unless a member's note says otherwise. The other hybrids are single points on HSE06's path, and the other functionals on r²SCAN's. Each member has its own lowest route, so the partner atoms can differ, as well as what the series changes. A route has a start and an end. Each is this route's own local minimum, with the reactants or the products side by side, and their lowest form can lie well under it. Against 10 measured activation energies of H₂'s reaction with dangling bonds and of the H's loss, with zero-point terms, HSE06 was 0.35 eV off on average (16% of their size). That missed our marks, but beat predicting no change between like cases. The others' mean misses were: HISS 0.36 eV (17%), r²SCAN 0.39 eV (18%). At the Si and Ge of a channel, its barriers counted from H₂ in the gas were on average 0.33 eV too low (21%), and its energies to free an H atom 0.48 eV too high (18%). Some of the measured barriers count from H₂ dissolved in the oxide, which could move that first error by 0.1 eV (6%) either way. Those are all in Si, SiGe, SiC or SiO₂, and no other material's, passivant's or step's energy was checked."}, {"for": ["H₂"], "about": "Plane-wave PAW DFT, with waves that fade out about a cutoff of 510 eV and end at 561, the one k-point (¼, ¼, ¼) and 0.01 eV of Gaussian smearing. A learned potential proposed each route, and r²SCAN and HSE06 each relaxed its ends and its elastic band, unless a member's note says otherwise. The other hybrids are single points on HSE06's path, and the other functionals on r²SCAN's. Each member has its own lowest route, so the partner atoms can differ, as well as what the series changes. A route has a start and an end. Each is this route's own local minimum, with the reactants or the products side by side, and their lowest form can lie well under it. A site alone was relaxed once from the clean stack's structure, with no search for lower forms. Against 10 measured activation energies of H₂'s reaction with dangling bonds and of the H's loss, with zero-point terms, HSE06 was 0.35 eV off on average (16% of their size). That missed our marks, but beat predicting no change between like cases. The others' mean misses were: HISS 0.36 eV (17%), r²SCAN 0.39 eV (18%). At the Si and Ge of a channel, its barriers counted from H₂ in the gas were on average 0.33 eV too low (21%), and its energies to free an H atom 0.48 eV too high (18%). Some of the measured barriers count from H₂ dissolved in the oxide, which could move that first error by 0.1 eV (6%) either way. Those are all in Si, SiGe, SiC or SiO₂, and no other material's, passivant's or step's energy was checked."}], "members": [{"member": "H that leaves", "note": "The step is H in the O vacancy → the vacancy + H on a nearby anion, in a cell of charge +1. In r²SCAN another route's start, with the reactants placed otherwise, lies 0.34 eV under this one's, so the barrier from there is that much higher. In r²SCAN another route's end, with the products placed otherwise, lies 0.21 eV under this one's, so the barrier from there is that much higher.", "HSE06": 1.17, "HISS": 1.38, "r²SCAN": 0.94}, {"member": "H₂", "note": "The step is the O vacancy + H₂ → 2 H on its cations. In r²SCAN the start's H₂ is stretched, so it is bound to the site and not free. In r²SCAN an atom over 5 Å away moves by over 0.4 Å between the ends, so the energies may include a change in the stack itself. In r²SCAN the start lies under 0.03 eV below the top, and so is hardly a minimum. In r²SCAN another route's start, with the reactants placed otherwise, lies 0.35 eV under this one's, so the barrier from there is that much higher. The two paths differ in whether Al150–O236 changes, so some of the functionals' spread may come from that.", "HSE06": 1.5, "HISS": 1.7, "r²SCAN": 1.51, "r²SCAN+rVV10": 1.51, "RPBE": 1.39}, {"member": "a proton that strips its H", "note": "The step is H in the O vacancy + H on a nearby anion → the vacancy + H₂, in a cell of charge +2. In r²SCAN another route's start, with the reactants placed otherwise, lies 0.51 eV under this one's, so the barrier from there is that much higher. The two paths differ in whether Ga6–O258 changes, so some of the functionals' spread may come from that.", "HSE06": 0.26, "HISS": 0.34, "r²SCAN": 0.2}], "agreement": {"margin": 0.05, "all methods": {"on_each_member's_sign": {"agree": 3, "disagree": 0}, "on_each_pair's_order": {"agree": 3, "disagree": 0}}, "HISS against HSE06": {"on_each_member's_sign": {"agree": 3, "disagree": 0}, "on_each_pair's_order": {"agree": 3, "disagree": 0}, "mean_difference": 0.163, "mean_absolute_difference_as_percent_of_the_mean_size": 16.7, "mean_absolute_difference_in_changes_between_members_as_percent_of_their_mean_size": 10.5}, "r²SCAN against HSE06": {"on_each_member's_sign": {"agree": 3, "disagree": 0}, "on_each_pair's_order": {"agree": 3, "disagree": 0}, "mean_difference": -0.0933, "mean_absolute_difference_as_percent_of_the_mean_size": 10.2, "mean_absolute_difference_in_changes_between_members_as_percent_of_their_mean_size": 19.4}}}, {"quantity": "the reaction energy, in eV", "methods_and_checks": [{"for": ["H that leaves", "a proton that strips its H"], "about": "Plane-wave PAW DFT, with waves that fade out about a cutoff of 510 eV and end at 561, the one k-point (¼, ¼, ¼) and 0.01 eV of Gaussian smearing. A learned potential proposed each route, and r²SCAN and HSE06 each relaxed its ends and its elastic band, unless a member's note says otherwise. The other hybrids are single points on HSE06's path, and the other functionals on r²SCAN's. Each member has its own lowest route, so the partner atoms can differ, as well as what the series changes. A route has a start and an end. Each is this route's own local minimum, with the reactants or the products side by side, and their lowest form can lie well under it. Against 10 measured activation energies of H₂'s reaction with dangling bonds and of the H's loss, with zero-point terms, HSE06 was 0.35 eV off on average (16% of their size). That missed our marks, but beat predicting no change between like cases. The others' mean misses were: HISS 0.36 eV (17%), r²SCAN 0.39 eV (18%). At the Si and Ge of a channel, its barriers counted from H₂ in the gas were on average 0.33 eV too low (21%), and its energies to free an H atom 0.48 eV too high (18%). Some of the measured barriers count from H₂ dissolved in the oxide, which could move that first error by 0.1 eV (6%) either way. Those are all in Si, SiGe, SiC or SiO₂, and no other material's, passivant's or step's energy was checked."}, {"for": ["H₂"], "about": "Plane-wave PAW DFT, with waves that fade out about a cutoff of 510 eV and end at 561, the one k-point (¼, ¼, ¼) and 0.01 eV of Gaussian smearing. A learned potential proposed each route, and r²SCAN and HSE06 each relaxed its ends and its elastic band, unless a member's note says otherwise. The other hybrids are single points on HSE06's path, and the other functionals on r²SCAN's. Each member has its own lowest route, so the partner atoms can differ, as well as what the series changes. A route has a start and an end. Each is this route's own local minimum, with the reactants or the products side by side, and their lowest form can lie well under it. A site alone was relaxed once from the clean stack's structure, with no search for lower forms. Against 10 measured activation energies of H₂'s reaction with dangling bonds and of the H's loss, with zero-point terms, HSE06 was 0.35 eV off on average (16% of their size). That missed our marks, but beat predicting no change between like cases. The others' mean misses were: HISS 0.36 eV (17%), r²SCAN 0.39 eV (18%). At the Si and Ge of a channel, its barriers counted from H₂ in the gas were on average 0.33 eV too low (21%), and its energies to free an H atom 0.48 eV too high (18%). Some of the measured barriers count from H₂ dissolved in the oxide, which could move that first error by 0.1 eV (6%) either way. Those are all in Si, SiGe, SiC or SiO₂, and no other material's, passivant's or step's energy was checked."}], "members": [{"member": "H that leaves", "note": "The step is H in the O vacancy → the vacancy + H on a nearby anion, in a cell of charge +1. In r²SCAN another route's start, with the reactants placed otherwise, lies 0.34 eV under this one's, so the barrier from there is that much higher. In r²SCAN another route's end, with the products placed otherwise, lies 0.21 eV under this one's, so the barrier from there is that much higher.", "HSE06": 0.16, "HISS": 0.15, "r²SCAN": 0.26}, {"member": "H₂", "note": "The step is the O vacancy + H₂ → 2 H on its cations. In r²SCAN the start's H₂ is stretched, so it is bound to the site and not free. In r²SCAN an atom over 5 Å away moves by over 0.4 Å between the ends, so the energies may include a change in the stack itself. In r²SCAN the start lies under 0.03 eV below the top, and so is hardly a minimum. In r²SCAN another route's start, with the reactants placed otherwise, lies 0.35 eV under this one's, so the barrier from there is that much higher. The two paths differ in whether Al150–O236 changes, so some of the functionals' spread may come from that.", "HSE06": -1.46, "HISS": -1.62, "r²SCAN": -1.5, "r²SCAN+rVV10": -1.51, "RPBE": -1.38}, {"member": "a proton that strips its H", "note": "The step is H in the O vacancy + H on a nearby anion → the vacancy + H₂, in a cell of charge +2. In r²SCAN another route's start, with the reactants placed otherwise, lies 0.51 eV under this one's, so the barrier from there is that much higher. The two paths differ in whether Ga6–O258 changes, so some of the functionals' spread may come from that.", "HSE06": 0.83, "HISS": 0.92, "r²SCAN": 0.71}], "agreement": {"margin": 0.05, "all methods": {"on_each_member's_sign": {"agree": 3, "disagree": 0}, "on_each_pair's_order": {"agree": 3, "disagree": 0}}, "HISS against HSE06": {"on_each_member's_sign": {"agree": 3, "disagree": 0}, "on_each_pair's_order": {"agree": 3, "disagree": 0}, "mean_difference": -0.0267, "mean_absolute_difference_as_percent_of_the_mean_size": 10.6, "mean_absolute_difference_in_changes_between_members_as_percent_of_their_mean_size": 10.9}, "r²SCAN against HSE06": {"on_each_member's_sign": {"agree": 3, "disagree": 0}, "on_each_pair's_order": {"agree": 3, "disagree": 0}, "mean_difference": -0.02, "mean_absolute_difference_as_percent_of_the_mean_size": 10.6, "mean_absolute_difference_in_changes_between_members_as_percent_of_their_mean_size": 9.6}}}]}